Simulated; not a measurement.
{"formula": "Ta5AlB2", "space_group": "I4/mcm", "property": "Bader charges", "method": {"name": "r²SCAN, with Bader's analysis of the density", "program": "our DFT code", "known_error": "In our tests on over 100 crystals, our DFT code's and VASP's mean charges of an element differed by 0.01 e in the median, and by about 0.3 e at most, in perchlorates, where our DFT code's match a calculation with all the electrons."}, "notes": ["Sites are numbered by element in the order of the structure's list, and are given only where an element's atoms differ by 0.05 e or more.", "A Bader charge is not an oxidation state: in a salt it's usually smaller, and in an alloy it also counts how the atoms share the space.", "Our own script averages the atoms' charges, and gives any maximum of the density on a bond between two like atoms of a non-metal or metalloid to those atoms.", "Electrons between the atoms, as in an electride, count as an atom's unless the density has a maximum there.", "The values leave out spin–orbit coupling."], "structure": {"cell": {"a": 6.27, "c": 11.715}, "sites": [["Ta", "4c", 0, 0, 0], ["Ta", "16l", 0.1683, 0.6683, 0.1351], ["Al", "4a", 0, 0, 0.25], ["B", "8h", 0.3809, 0.8809, 0]], "relaxed_in": "r²SCAN", "starting_structure": "a calculated one from the Alexandria database"}, "values": {"mean_charges_e": {"Ta": 0.65, "Al": -0.33, "B": -1.46}, "charges_of_unlike_sites_e": {"Ta1": 0.48, "Ta2": 0.69}, "mean_basin_volumes_Å3": {"Ta": 15.8, "Al": 13.9, "B": 11.2}}, "ground_state": {"method": "r²SCAN", "program": "our DFT code", "energy_above_hull_meV_per_atom": 42, "magnetic_order": "none"}, "run_times": {"this_property": ["Our DFT code, r²SCAN single point with Bader charges (16 atoms, 432 k-points): 1.7 min on 4 vCPUs (AMD EPYC)."]}}